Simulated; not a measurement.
{"material": "amorphous Zr₂Al₂O₇", "defect": "Ag in place of Al", "method": "These results are calculated by density functional theory, in the hybrid HSE06 unless a key names another functional. The film is modelled by 6 periodic cells, with no surface, which were chosen from 8 for a low energy and a wide gap. First the learned potential PET-MAD-S 1.6 quenched them from the melt at about 60 K/ps, with springs to keep hot anions from pairing. r²SCAN then aged each by keeping whichever of over 100 local disturbances lowered it, and r²SCAN+rVV10 relaxed it to zero stress. Plain r²SCAN then relaxed its atoms once more. Each site is a random Al atom of a cell. The film only relaxes about the defect, and isn't melted or annealed with it, so an impurity that was there during growth may be bonded otherwise. Our plane-wave PAW DFT code relaxed each charge at fixed volume and spin, first in r²SCAN (500 eV) from distorted starts and from the neighbouring charges' structures, and then in HSE06 (450 eV) from the best of those, at Γ. Spin–orbit coupling and zero-point motion are left out. Charged cells have Kumagai and Oba's correction, and vertical levels that of Gake et al., both in our own code, with the film's dielectric constants from perturbation theory in r²SCAN, at Γ in one to three of its cells.", "known_error": "In our tests, mostly on vacancies, H and main-group guests in oxides and nitrides, a site's thermodynamic level in HSE06 moved by 0.05 eV in VASP at the same structures (root mean square), by 0.2 in a cell four times as large, and by 0.2 with 60% more starts, which moved a mean of six sites by 0.1. Most hardly moved, and a few by 1 eV or more. Those starts moved HSE06's vertical levels by 0.4 eV, and formation energies in both HSE06 and r²SCAN by 0.2, apart from two sites in Si₃N₄. Where we compared them, HSE06's gaps of such cells lay from about 1.5 eV under measured ones (SiO₂ and AlN) to about 1 over (Nb₂O₅), so whether a level near an edge is in a real film's gap isn't settled.", "check_against_measurements": "In HSE06, eleven vertical levels in amorphous oxides were 0.9 eV from measured absorption, photoemission and detrapping energies (root mean square), which misses our bar of 0.6, though an absorption also has the attraction that these leave out. The error in a change was 1.2 eV, against 2.1 for predicting none. HSE06's thermodynamic levels in two silicate glasses failed against redox potentials in melts: under 80% of pairs were in order, and changes were worse than predicting none. A melt compensates each charge and these cells don't, and the errors follow the defect's charge, by about 1 eV for each unit.", "definitions": "A level is the Fermi level at which two relaxed charges are equal in energy, whatever barrier lies between them. A vertical level keeps the atoms of its first charge, and has no attraction between electron and hole. Each method's edges are its own highest filled and lowest empty levels of the same cell with nothing added. They can be tail states, and they and the film's own traps can lie on the miscoordinated atoms that a fast quench leaves. U is the level at which a charge gains an electron less that at which it loses one. It is given only at sites where every carrier is on or beside the defect, and the spin on the Ag changes in both steps with no bond between anions made or broken, so its mean needn't be the difference of the mean levels. A carrier counts as spread if under about half of it lies in a sphere of 15 atoms' volume. So small a cell can't hold a shallow, hydrogen-like state. A state with no unpaired electron is spin-restricted. Each method has its own state of each charge, which is the lowest that it found, except that one with a spread carrier has to be 0.7 eV lower to count, and one with a carrier trapped elsewhere 0.5 eV. Charges that weren't tried can be lower, as the film itself can trap further carriers. A bond is any contact within 0.45 Å of the covalent radii's sum that no third atom bridges at over 80°. Formation energies have the Fermi level at the method's own valence edge, and exchange atoms with fcc Ag and fcc Al. They leave out what the glass itself gained, where undoing the defect shows a gain. If the Ag held all the change, its formal valence would be the charge plus 3. An atom's spin or share is that in its Voronoi cell.", "charges_tried": ["+1", "0", "−1", "−2"], "site": "4 of 6", "place_angstrom": [0.47, 0.32, 7.69], "bonds_of_the_Al_that_was_there_in_r2scan": "O at 1.74, O at 1.75, O at 1.77, O at 1.78 Å", "the_host_cells_atoms_by_number_of_bonds_in_r2scan": {"Al": {"4": 10, "5": 8, "6": 2}, "O": {"2": 2, "3": 54, "4": 13, "5": 1}, "Zr": {"5": 1, "6": 8, "7": 10, "8": 1}}, "structure_before_relaxing_made_from_the_r2scan_host": {"lattice_angstrom": [[10.825, 0.363, -0.146], [0.36, 10.8, 0.11], [-0.147, 0.114, 10.931]], "positions_angstrom": {"Al1": [8.62, 1.6, 8.9], "Al2": [7.58, 10.21, 0.3], "Al3": [9.9, 3.07, 6.56], "Al4": [7.28, 7.01, 9.49], "Al5": [2.55, 7.29, 1.94], "Al6": [4.23, 2.61, 1.33], "Al7": [7.4, 5.77, 1.21], "Al8": [0.63, 0.97, 4.49], "Al9": [3.41, 1.1, 4.15], "Al10": [5.43, 6.5, 3.53], "Al11": [4.3, 4.5, 7.26], "Al12": [2.96, 9.18, 3.81], "Al13": [6.0, 3.12, 3.83], "Al14": [-0.04, 1.85, 0.77], "Al15": [7.26, 8.46, 2.86], "Al16": [5.66, 9.37, 5.38], "Al17": [8.4, 4.58, 8.65], "Al18": [2.14, 2.72, 6.81], "Al19": [8.94, 8.15, 7.1], "O20": [10.21, 2.54, 4.97], "O21": [6.53, 9.32, 1.5], "O22": [3.67, 8.76, 9.24], "O23": [0.43, 10.71, 1.55], "O24": [4.21, 10.71, 0.08], "O25": [4.81, 0.51, 8.17], "O26": [4.79, 2.16, 4.75], "O27": [2.15, 1.82, 5.27], "O28": [8.53, 4.0, 7.0], "O29": [3.69, 6.69, 3.3], "O30": [4.61, 6.11, 6.29], "O31": [0.76, 6.1, 5.64], "O32": [2.18, 10.78, 3.63], "O33": [6.29, 4.76, 0.22], "O34": [-0.23, 4.74, 3.29], "O35": [3.4, 4.2, 1.33], "O36": [8.05, 9.9, 3.7], "O37": [4.32, 10.17, 4.61], "O38": [8.63, 4.89, 4.64], "O39": [10.26, 11.22, 3.91], "O40": [4.17, 5.38, 8.77], "O41": [3.5, 7.03, 0.4], "O42": [6.34, 9.62, 10.0], "O43": [1.32, 6.0, 1.52], "O44": [7.97, 8.26, 8.53], "O45": [9.11, 2.29, 1.45], "O46": [7.23, 1.41, 7.67], "O47": [8.36, 7.0, 5.92], "O48": [5.66, 8.69, 7.03], "O49": [9.15, 9.68, 1.04], "O50": [2.59, 8.17, 5.22], "O51": [3.8, 2.76, 7.63], "O52": [1.46, 5.86, 9.66], "O53": [1.82, 1.6, 0.18], "O54": [6.36, 6.85, 2.08], "O55": [3.65, 8.99, 2.11], "O56": [10.57, 7.65, 7.48], "O57": [10.7, 8.15, 10.39], "O58": [1.82, 1.35, 8.07], "O59": [0.53, 3.49, 7.22], "O60": [8.59, 10.71, 9.57], "O61": [8.31, 6.47, 10.85], "O62": [1.35, 8.34, 2.83], "O63": [5.57, 7.18, 9.95], "O64": [4.28, 2.88, 10.47], "O65": [8.04, 4.44, 2.07], "O66": [5.87, 3.84, 6.74], "O67": [10.41, 8.63, 4.76], "O68": [6.79, 1.08, 0.3], "O69": [8.05, 3.19, 9.64], "O70": [8.78, 9.86, 6.69], "O71": [3.44, 1.49, 2.39], "O72": [2.33, 7.25, 7.62], "O73": [7.53, 2.31, 4.31], "O74": [1.0, 10.54, 6.13], "O75": [5.95, 4.93, 4.22], "O76": [0.12, 3.72, 0.63], "O77": [2.59, 4.58, 6.71], "O78": [10.08, 1.5, 10.01], "O79": [9.78, 1.59, 7.48], "O80": [2.48, 4.45, 4.0], "O81": [8.9, 7.62, 2.83], "O82": [6.11, 8.03, 4.27], "O83": [0.55, 2.24, 2.78], "O84": [1.88, 9.37, 0.04], "O85": [9.94, 5.39, 8.88], "O86": [7.17, 5.76, 8.25], "O87": [0.75, 9.53, 8.53], "O88": [5.77, 2.88, 2.13], "O89": [6.55, 10.82, 5.9], "Zr90": [4.49, 7.41, 8.03], "Zr91": [0.79, 5.48, 7.75], "Zr92": [1.76, 7.99, 9.61], "Zr93": [8.18, 0.37, 4.97], "Zr94": [7.35, 2.85, 0.66], "Zr95": [2.52, 10.81, 1.46], "Zr96": [4.41, 5.19, -0.19], "Zr97": [9.41, 3.4, 3.21], "Zr98": [10.46, 10.26, 10.58], "Zr99": [5.48, 1.82, 6.74], "Zr100": [9.79, 6.57, 4.32], "Zr101": [1.53, 4.06, 2.33], "Zr102": [7.21, 5.27, 6.0], "Zr103": [2.76, 5.99, 5.14], "Zr104": [10.26, 9.55, 2.82], "Zr105": [10.56, 6.12, 10.76], "Zr106": [4.77, 8.91, 11.19], "Zr107": [3.39, 1.39, 9.45], "Zr108": [0.95, 8.51, 6.37], "Zr109": [7.04, 10.16, 8.16], "Ag110": [0.47, 0.32, 7.69]}}, "gap_in_hse06_ev": 5.17, "gap_in_r2scan_ev": 4.0, "levels": [{"charges": "+1/0", "above_valence_edge_in_hse06_ev": 1.73, "below_conduction_edge_in_hse06_ev": 3.44, "above_valence_edge_in_r2scan_ev": 0.59, "notes_on_hse06": ["Here the spin changes on the atoms beside the Ag, and hardly on the Ag itself."]}, {"charges": "0/−1", "above_valence_edge_in_hse06_ev": 2.14, "below_conduction_edge_in_hse06_ev": 3.04, "above_valence_edge_in_r2scan_ev": 1.57}, {"charges": "−1/−2", "above_valence_edge_in_hse06_ev": 2.21, "below_conduction_edge_in_hse06_ev": 2.96, "above_valence_edge_in_r2scan_ev": 1.66}], "vertical_levels": [{"from_charge": "+1", "to_charge": "0", "above_valence_edge_in_hse06_ev": 3.72, "below_conduction_edge_in_hse06_ev": 1.45}, {"from_charge": "0", "to_charge": "−1", "above_valence_edge_in_hse06_ev": 3.68, "below_conduction_edge_in_hse06_ev": 1.49}, {"from_charge": "−1", "to_charge": "0", "above_valence_edge_in_hse06_ev": 0.31, "below_conduction_edge_in_hse06_ev": 4.86}, {"from_charge": "−1", "to_charge": "−2", "above_valence_edge_in_hse06_ev": 3.47, "below_conduction_edge_in_hse06_ev": 1.71}, {"from_charge": "−2", "to_charge": "−1", "above_valence_edge_in_hse06_ev": 1.04, "below_conduction_edge_in_hse06_ev": 4.13}], "u_by_charge_in_hse06_ev": {"−1": 0.07}, "states_in_hse06": [{"charge": "+1", "unpaired_electrons": 1, "carriers": "on or beside the defect", "lowest_of_the_charges_tried_at_fermi_levels": "below 1.73 eV", "formation_energy_in_r2scan_ev": 8.34, "correction_included_in_hse06_ev": 0.22, "bonds_of_the_added_Ag": "O at 2.28, O at 2.30, O at 2.54 Å", "new_bonds_between_anions": ["O53–O58 at 1.30 Å"], "atoms_with_most_spin": [{"atom": "O58", "spin": 0.52, "from_the_added_atom_angstrom": 2.5, "bonds": "O at 1.30, Zr at 2.41, Ag at 2.54 Å"}, {"atom": "O53", "spin": 0.41, "from_the_added_atom_angstrom": 3.4, "bonds": "O at 1.30, Zr at 2.27 Å"}], "other_minima": [{"uncorrected_energy_over_this_in_hse06_ev": 0.62, "unpaired_electrons": 1, "carriers": "some trapped elsewhere in the film"}], "unpaired_electrons_tried_in_either_method": [1, 3], "starts": {"HSE06": 3, "r²SCAN": 21}, "largest_force_ev_per_angstrom": 0.037, "relaxed_positions_of_atoms_that_moved_over_0.15_angstrom": {"Al1": [8.4, 1.56, 8.83], "Al2": [7.76, 10.17, 0.16], "Al3": [9.88, 2.89, 6.6], "Al4": [7.35, 6.88, 9.62], "Al7": [7.56, 5.98, 1.46], "Al8": [0.57, 1.0, 4.36], "Al14": [-0.26, 1.98, 0.48], "Al15": [7.33, 8.62, 2.93], "Al18": [2.13, 3.25, 6.03], "Al19": [8.84, 7.98, 7.18], "O20": [10.05, 2.39, 4.97], "O21": [6.77, 9.12, 1.32], "O23": [0.62, 11.12, 1.19], "O24": [4.41, 10.68, 0.32], "O25": [4.42, 0.48, 7.86], "O27": [2.08, 1.67, 5.19], "O28": [8.7, 4.1, 7.02], "O29": [3.53, 6.66, 3.44], "O33": [6.63, 4.91, 0.06], "O36": [8.25, 9.89, 3.7], "O39": [10.2, 11.45, 3.51], "O40": [4.29, 5.4, 8.89], "O42": [6.22, 9.91, 9.88], "O45": [9.07, 2.41, 1.3], "O46": [6.61, 1.34, 8.28], "O49": [9.37, 9.79, 0.94], "O50": [2.35, 8.29, 5.19], "O51": [3.61, 2.85, 7.02], "O53": [2.08, 1.62, -0.21], "O54": [5.84, 6.53, 1.79], "O57": [10.85, 8.22, 10.41], "O58": [2.61, 1.79, 9.61], "O59": [0.58, 3.34, 7.03], "O61": [8.48, 6.58, 10.98], "O62": [1.38, 8.53, 2.61], "O64": [4.78, 2.96, 10.67], "O67": [10.35, 8.5, 4.47], "O70": [8.79, 9.66, 6.67], "O71": [3.3, 1.61, 2.3], "O72": [2.45, 7.41, 7.52], "O74": [0.43, 10.47, 5.77], "O76": [0.35, 3.68, 0.67], "O77": [2.49, 4.88, 6.95], "O78": [10.03, 1.64, 9.7], "O79": [8.96, 1.49, 7.11], "O80": [2.32, 4.31, 4.46], "O81": [8.37, 7.17, 2.73], "O82": [6.04, 8.08, 4.1], "O83": [0.55, 2.37, 2.99], "O84": [1.99, 9.49, -0.1], "O85": [9.97, 5.25, 9.03], "O89": [6.69, 10.86, 5.93], "Zr91": [0.64, 5.37, 7.76], "Zr93": [8.58, 0.52, 5.12], "Zr94": [7.25, 3.0, 0.63], "Zr96": [4.69, 5.31, -0.03], "Zr98": [10.64, 10.39, 10.34], "Zr99": [5.31, 1.82, 6.6], "Zr101": [1.52, 4.09, 2.48], "Zr103": [2.66, 6.22, 5.35], "Zr104": [10.29, 9.69, 2.75], "Zr107": [4.91, 1.07, 9.79], "Zr108": [0.71, 8.64, 6.4], "Zr109": [7.08, 10.05, 7.97], "Ag110": [2.17, 0.12, 7.76]}}, {"charge": "0", "unpaired_electrons": 0, "carriers": "on or beside the defect", "lowest_of_the_charges_tried_at_fermi_levels": "above 1.73 eV and below 2.14 eV", "formation_energy_in_r2scan_ev": 8.93, "bonds_of_the_added_Ag": "O at 1.93, O at 1.93, O at 1.96, O at 1.97 Å", "other_minima": [{"uncorrected_energy_over_this_in_hse06_ev": 0.95, "unpaired_electrons": 2}], "unpaired_electrons_tried_in_either_method": [0, 2], "starts": {"HSE06": 2, "r²SCAN": 20}, "largest_force_ev_per_angstrom": 0.021, "relaxed_positions_of_atoms_that_moved_over_0.15_angstrom": {"Al1": [8.28, 1.63, 9.24], "Al3": [9.86, 2.99, 6.71], "Al14": [-0.35, 1.77, 1.26], "O20": [9.93, 2.31, 5.12], "O33": [6.19, 4.81, 0.37], "O45": [8.83, 2.22, 1.79], "O53": [1.96, 1.44, -0.2], "O57": [10.72, 8.05, 10.52], "O58": [1.95, 1.51, 8.13], "O60": [8.73, 10.57, 9.49], "O68": [7.16, 1.15, -0.12], "O69": [7.91, 3.38, 9.74], "O71": [3.26, 1.58, 2.32], "O76": [0.09, 3.59, 0.78], "O78": [9.79, 1.64, 10.4], "O79": [9.7, 1.85, 8.0], "O83": [0.37, 2.23, 2.94], "O87": [0.74, 9.34, 8.66], "Zr94": [7.25, 2.95, 0.73], "Zr97": [9.26, 3.47, 3.41], "Zr98": [10.5, 10.11, 10.52], "Zr107": [3.58, 1.35, 9.38], "Zr108": [0.95, 8.73, 6.54], "Ag110": [0.44, 1.51, 9.32]}}, {"charge": "−1", "unpaired_electrons": 1, "carriers": "on or beside the defect", "lowest_of_the_charges_tried_at_fermi_levels": "above 2.14 eV and below 2.21 eV", "formation_energy_in_r2scan_ev": 10.5, "correction_included_in_hse06_ev": -0.02, "bonds_of_the_added_Ag": "O at 2.12, O at 2.12, O at 2.16, O at 2.29, O at 2.30 Å", "atoms_with_most_spin": [{"atom": "Ag110", "spin": 0.5}, {"atom": "O74", "spin": 0.19, "from_the_added_atom_angstrom": 2.2, "bonds": "Al at 1.81, Zr at 2.00, Ag at 2.16 Å"}], "other_minima": [{"uncorrected_energy_over_this_in_hse06_ev": 0.24, "unpaired_electrons": 1}], "unpaired_electrons_tried_in_either_method": [1], "starts": {"HSE06": 2, "r²SCAN": 17}, "largest_force_ev_per_angstrom": 0.045, "relaxed_positions_of_atoms_that_moved_over_0.15_angstrom": {"Al1": [8.13, 1.49, 9.46], "Al2": [7.7, 10.11, 0.27], "Al3": [9.72, 3.29, 6.09], "Al7": [7.54, 5.96, 1.49], "Al8": [0.72, 0.91, 4.72], "Al14": [0.07, 1.97, 0.62], "Al15": [7.33, 8.6, 2.95], "Al19": [8.79, 8.05, 7.05], "O20": [10.67, 2.83, 4.7], "O23": [0.42, 10.82, 1.43], "O25": [4.7, 0.42, 8.06], "O27": [2.27, 1.74, 5.4], "O28": [8.41, 3.91, 7.08], "O33": [6.5, 4.79, 0.17], "O34": [-0.3, 4.86, 3.1], "O36": [8.29, 9.87, 3.64], "O38": [8.94, 4.68, 4.9], "O39": [10.29, 11.44, 3.92], "O45": [9.2, 2.43, 1.3], "O46": [7.06, 1.34, 8.0], "O47": [8.21, 6.95, 5.8], "O54": [5.88, 6.58, 1.8], "O56": [10.41, 7.52, 7.31], "O58": [1.85, 1.49, 8.22], "O59": [0.34, 3.45, 7.18], "O60": [8.65, 10.45, 9.57], "O62": [1.4, 8.51, 2.76], "O64": [4.42, 2.75, 10.53], "O67": [10.41, 8.53, 4.57], "O68": [7.24, 1.08, 0.07], "O69": [7.97, 3.26, 9.76], "O70": [8.67, 9.74, 6.66], "O76": [0.25, 3.81, 0.43], "O78": [9.97, 1.52, 9.8], "O79": [9.21, 1.59, 6.39], "O81": [8.35, 7.13, 2.77], "O83": [0.65, 2.42, 2.42], "O87": [0.73, 9.25, 8.52], "Zr93": [8.24, 0.46, 5.08], "Zr94": [7.35, 3.0, 0.76], "Zr96": [4.64, 5.35, -0.04], "Zr97": [9.58, 3.38, 3.08], "Zr101": [1.59, 4.21, 2.25], "Zr104": [10.36, 9.82, 2.81], "Ag110": [-0.06, 0.64, 7.85]}}, {"charge": "−2", "unpaired_electrons": 0, "carriers": "on or beside the defect", "lowest_of_the_charges_tried_at_fermi_levels": "above 2.21 eV", "formation_energy_in_r2scan_ev": 12.16, "correction_included_in_hse06_ev": 0.19, "bonds_of_the_added_Ag": "O at 2.19, O at 2.21, O at 2.31, O at 2.36 Å", "other_minima": [{"uncorrected_energy_over_this_in_hse06_ev": 0.18, "unpaired_electrons": 0}], "unpaired_electrons_tried_in_either_method": [0, 2], "starts": {"HSE06": 2, "r²SCAN": 18}, "largest_force_ev_per_angstrom": 0.025, "relaxed_positions_of_atoms_that_moved_over_0.15_angstrom": {"Al1": [8.12, 1.5, 9.5], "Al2": [7.7, 10.11, 0.28], "Al3": [9.75, 3.27, 6.12], "Al7": [7.54, 5.97, 1.49], "Al8": [0.71, 0.9, 4.72], "Al14": [0.03, 1.97, 0.67], "Al15": [7.33, 8.6, 2.95], "Al19": [8.78, 8.04, 7.05], "O20": [10.71, 2.84, 4.72], "O25": [4.71, 0.42, 8.07], "O27": [2.27, 1.71, 5.43], "O28": [8.44, 3.9, 7.11], "O33": [6.49, 4.81, 0.19], "O34": [-0.31, 4.85, 3.12], "O36": [8.3, 9.86, 3.64], "O38": [8.94, 4.67, 4.92], "O39": [10.25, 11.5, 3.87], "O45": [9.16, 2.42, 1.37], "O46": [7.08, 1.35, 8.02], "O47": [8.19, 6.95, 5.8], "O54": [5.9, 6.61, 1.81], "O56": [10.39, 7.49, 7.29], "O58": [1.86, 1.55, 8.27], "O59": [0.35, 3.47, 7.19], "O60": [8.64, 10.46, 9.58], "O62": [1.42, 8.51, 2.78], "O64": [4.41, 2.79, 10.53], "O67": [10.38, 8.49, 4.53], "O68": [7.21, 1.08, 0.09], "O69": [7.94, 3.28, 9.78], "O70": [8.64, 9.73, 6.66], "O74": [0.97, 10.31, 5.92], "O76": [0.21, 3.83, 0.46], "O78": [9.89, 1.55, 10.0], "O79": [9.21, 1.59, 6.32], "O81": [8.35, 7.13, 2.78], "O83": [0.63, 2.42, 2.44], "O87": [0.76, 9.22, 8.44], "Zr93": [8.24, 0.47, 5.09], "Zr94": [7.33, 3.01, 0.78], "Zr96": [4.63, 5.35, -0.04], "Zr97": [9.55, 3.35, 3.13], "Zr101": [1.56, 4.21, 2.26], "Zr104": [10.36, 9.83, 2.83], "Ag110": [-0.12, 0.65, 8.0]}}]}